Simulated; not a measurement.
{"material": "GaN with Li on 16.7% of the cation sites and Ta on 16.7% of the cation sites, stress-free", "series": ["GaN with 8 Li on cation sites and 8 X on cation sites, in a cell of 48 formula units, stress-free: the element X changes", "GaN with n Li on cation sites and n Ta on cation sites, in a cell of 48 formula units, stress-free: the number n changes"], "method": "Plane-wave PAW DFT in our DFT code, with static nuclei, in a neutral periodic cell of 48 formula units, Ga32Li8Ta8N48. Structures were searched with the learned potential PET-MAD, which also proposed the steps, and relaxed on r²SCAN+rVV10's forces at the k-point (¼, ¼, ¼). Values in r²SCAN, PBEsol and LDA are each relaxed again in that functional, on its own lattice, and HSE06's are single points on the r²SCAN+rVV10 structures. Energies, gaps and charges are taken on four k-points that include Γ, after a search for lower electronic states, which also tries spin in the main method, and in the others if the gap is narrow. A gap is between the last filled and the first empty level there, a defect's included. The smooth cutoff is centred at 570 eV, or 510 eV in HSE06. The cell's size and c/a are free, and it keeps its hexagonal or cubic shape. The cations are in one fixed quasi-random arrangement. Coordinations are Hoppe's effective ones, with their weighted bond lengths. The layered structure is the wurtzite's own cell, relaxed with each column's mean buckling held at zero, so it needn't be a minimum. Rock salt and zinc blende have a quasi-random arrangement of their own. Two cells' levels are lined up by the mean electrostatic potential at their N atoms. There is no vibrational, surface or interface energy.", "known_errors": ["The checks against measurements give mean differences, for r²SCAN+rVV10 unless another method is named. Our marks were set beforehand. A value's is in brackets, and changes between compositions or stresses have to be within 50% of their size, with 80% going the right way.", "The lattice constant a, against AlScN and GaScN films: 0.8% off on 13 values (mark 1%); the changes are 31% off; 9 of 9 go the right way. This met our marks.", "The ratio c/a, against AlScN, AlBN, GaScN and ZnMgO films: 0.9% off on 20 values (mark 1.5%); the changes are 33% off; 12 of 12 go the right way. This met our marks.", "The HSE06 gap, against AlScN, AlBN, AlYN and ZnMgO films: 12% off on 13 values (mark 10%); the changes are 39% off; 7 of 8 go the right way. This missed our marks.", "The dopant's share past which rock salt is lower than wurtzite, against where it first appears in films: 33% off on 4 values (mark 25%). This missed our marks. It's 49% against 35 to 40% in AlScN, 37% against 58% in ZnMgO, and 19% against 30% in AlCrN.", "Other dopants weren't checked, nor the effects of vacancies or strain.", "VASP's r²SCAN+rVV10 differs by 1% on 7 energies (of 339 meV per formula unit on average).", "In undoped crystals, on 33 energies (of 350 meV per formula unit on average), the differences from the RPA are 3% for r²SCAN+rVV10, 5% for r²SCAN, 9% for PBEsol, 6% for LDA and 4% for HSE06.", "A doped cell's stress-free phases are searched twice, the second time harder. So a lower form may remain.", "Another quasi-random arrangement of the dopants changed 36 energies between phases by 5% on average, and 27 meV per formula unit at most."], "energy_over_the_wurtzite_phase_meV_per_formula_unit": {"layered hexagonal (held flat)": {"r²SCAN+rVV10": 164.3, "r²SCAN": 173.6, "PBEsol": 150.8, "LDA": 152.1, "HSE06": 168.1, "methods_agree_on_the_sign": "yes"}, "rock salt": {"r²SCAN+rVV10": 262.1, "r²SCAN": 313.7, "PBEsol": 240.4, "LDA": 234.6, "HSE06": 307.3, "methods_agree_on_the_sign": "yes"}, "zinc blende": {"r²SCAN+rVV10": -24.4, "r²SCAN": -25.5, "PBEsol": -23.6, "LDA": -22.7, "HSE06": -21.5, "methods_agree_on_the_sign": "yes"}}, "lowest_of_these": {"r²SCAN+rVV10": "zinc blende", "r²SCAN": "zinc blende", "PBEsol": "zinc blende", "LDA": "zinc blende", "HSE06": "zinc blende"}, "changes": {"from": "GaN, stress-free", "the layered hexagonal (held flat) phase's energy over the wurtzite phase's, in meV per formula unit": {"r²SCAN+rVV10": -325.9, "r²SCAN": -321.8, "PBEsol": -317.3, "LDA": -334.9, "HSE06": -321.6, "methods_agree_on_the_sign": "yes"}, "the rock salt phase's energy over the wurtzite phase's, in meV per formula unit": {"r²SCAN+rVV10": -629.2, "r²SCAN": -633.4, "PBEsol": -620.1, "LDA": -646.0, "HSE06": -647.8, "methods_agree_on_the_sign": "yes"}, "the zinc blende phase's energy over the wurtzite phase's, in meV per formula unit": {"r²SCAN+rVV10": -38.1, "r²SCAN": -39.5, "PBEsol": -35.2, "LDA": -33.5, "HSE06": -40.4, "methods_agree_on_the_sign": "yes"}, "the wurtzite phase's gap, in eV": {"r²SCAN+rVV10": -1.7, "r²SCAN": -1.69, "PBEsol": -1.43, "LDA": -1.71, "HSE06": -1.91, "methods_agree_on_the_sign": "yes"}, "the wurtzite phase's last filled and first empty levels, in eV": {"HSE06": [1.31, -0.6]}}, "phases": {"wurtzite": {"search": "PET-MAD relaxed 51 starts, of which 50 kept this phase, and r²SCAN+rVV10 refined 2.", "r²SCAN+rVV10": {"a_A": 3.257, "c_A": 5.117, "c_over_a": 1.571, "mean_u": 0.3887, "least_and_most_buckling_of_a_column_A": [0.28, 0.68], "volume_per_cation_site_A3": 23.51, "by_element": {"Ga": {"coordination": 3.8, "bond_A": 1.938, "bader_charge_e": 1.65}, "Li": {"coordination": 3.7, "bond_A": 2.032, "bader_charge_e": 0.88}, "Ta": {"coordination": 3.9, "bond_A": 1.949, "bader_charge_e": 2.5}, "N": {"coordination": 3.8, "bond_A": 1.959, "bader_charge_e": -1.66}}}, "r²SCAN": {"a_A": 3.265, "c_A": 5.142}, "PBEsol": {"a_A": 3.261, "c_A": 5.127}, "LDA": {"a_A": 3.231, "c_A": 5.068}, "gap_eV": {"r²SCAN+rVV10": 0.67, "r²SCAN": 0.67, "PBEsol": 0.46, "LDA": 0.42, "HSE06": 1.35}}, "layered hexagonal (held flat)": {"r²SCAN+rVV10": {"a_A": 3.383, "c_A": 4.57, "c_over_a": 1.351, "mean_u": 0.5, "least_and_most_buckling_of_a_column_A": [0.0, 0.0], "volume_per_cation_site_A3": 22.64, "by_element": {"Ga": {"coordination": 3.7, "bond_A": 1.959, "bader_charge_e": 1.69}, "Li": {"coordination": 4.1, "bond_A": 2.087, "bader_charge_e": 0.88}, "Ta": {"coordination": 4.2, "bond_A": 1.979, "bader_charge_e": 2.54}, "N": {"coordination": 3.9, "bond_A": 1.983, "bader_charge_e": -1.69}}}, "r²SCAN": {"a_A": 3.387, "c_A": 4.596}, "PBEsol": {"a_A": 3.389, "c_A": 4.57}, "LDA": {"a_A": 3.358, "c_A": 4.528}, "gap_eV": {"r²SCAN+rVV10": 0.37, "r²SCAN": 0.4, "PBEsol": 0.21, "LDA": 0.12, "HSE06": 0.98}, "last_filled_and_first_empty_levels'_shifts_from_the_wurtzite_phase_eV": {"HSE06": [0.0, -0.36]}}, "rock salt": {"search": "PET-MAD relaxed 51 starts, of which 51 kept this phase, and r²SCAN+rVV10 refined 2.", "r²SCAN+rVV10": {"a_A": 4.265, "volume_per_cation_site_A3": 19.39, "by_element": {"Ga": {"coordination": 5.5, "bond_A": 2.094, "bader_charge_e": 1.73}, "Ta": {"coordination": 5.5, "bond_A": 2.07, "bader_charge_e": 2.63}, "Li": {"coordination": 5.8, "bond_A": 2.205, "bader_charge_e": 0.89}, "N": {"coordination": 5.6, "bond_A": 2.109, "bader_charge_e": -1.74}}}, "r²SCAN": {"a_A": 4.28}, "PBEsol": {"a_A": 4.274}, "LDA": {"a_A": 4.234}, "gap_eV": {"r²SCAN+rVV10": 1.9, "r²SCAN": 1.97, "PBEsol": 1.57, "LDA": 1.51, "HSE06": 2.62}, "last_filled_and_first_empty_levels'_shifts_from_the_wurtzite_phase_eV": {"HSE06": [-1.04, 0.23]}}, "zinc blende": {"search": "PET-MAD relaxed 51 starts, of which 51 kept this phase, and r²SCAN+rVV10 refined 2.", "r²SCAN+rVV10": {"a_A": 4.557, "volume_per_cation_site_A3": 23.65, "by_element": {"Ga": {"coordination": 3.8, "bond_A": 1.941, "bader_charge_e": 1.63}, "Ta": {"coordination": 3.9, "bond_A": 1.94, "bader_charge_e": 2.48}, "Li": {"coordination": 3.7, "bond_A": 2.034, "bader_charge_e": 0.88}, "N": {"coordination": 3.8, "bond_A": 1.959, "bader_charge_e": -1.65}}}, "r²SCAN": {"a_A": 4.569}, "PBEsol": {"a_A": 4.563}, "LDA": {"a_A": 4.519}, "gap_eV": {"r²SCAN+rVV10": 1.25, "r²SCAN": 1.29, "PBEsol": 0.96, "LDA": 0.92, "HSE06": 1.94}, "last_filled_and_first_empty_levels'_shifts_from_the_wurtzite_phase_eV": {"HSE06": [-0.49, 0.1]}}}, "r²SCAN+rVV10_structure_of_the_wurtzite_phase": {"cell_A": [[9.772, 0.0, 0.0], [0.0, 11.283, 0.0], [0.0, 0.0, 10.235]], "fractional_positions": {"Ga": "0.9907 0.0012 0.0002; 0.1696 0.2368 0.0083; 0.0106 0.1635 0.2541; 0.9929 0.0033 0.5091; 0.1699 0.2437 0.5063; 0.0048 0.1678 0.7528; 0.1693 0.4096 0.7459; 0.9936 0.6740 0.2604; 0.1674 0.9353 0.2551; 0.0028 0.4962 0.5128; 0.9888 0.6674 0.7446; 0.1744 0.9334 0.7493; 0.3350 0.1689 0.2525; 0.4991 0.3958 0.2557; 0.4964 0.2395 0.5294; 0.3340 0.4972 0.0036; 0.5125 0.7599 0.9802; 0.5014 0.9340 0.2527; 0.5116 0.7668 0.5164; 0.4928 0.9181 0.7575; 0.8315 0.2347 0.9992; 0.6536 0.1616 0.2517; 0.6647 0.9984 0.5029; 0.8327 0.2391 0.5057; 0.6780 0.1548 0.7501; 0.8279 0.4107 0.7458; 0.6565 0.4967 0.9862; 0.8297 0.9280 0.2506; 0.6674 0.5001 0.5130; 0.8298 0.7592 0.5075; 0.6683 0.6668 0.7572; 0.8330 0.9191 0.7659", "Li": "0.1731 0.4065 0.2521; 0.3434 0.0024 0.0025; 0.3437 0.0066 0.4971; 0.3225 0.1514 0.7385; 0.5008 0.4297 0.7401; 0.3398 0.6682 0.7491; 0.6675 0.9921 0.0015; 0.8228 0.7580 0.9990", "Ta": "0.9987 0.4969 0.9936; 0.1568 0.7600 0.9951; 0.1687 0.7564 0.5107; 0.4942 0.2484 0.9244; 0.3358 0.6690 0.2251; 0.3306 0.4969 0.4951; 0.8391 0.4104 0.2508; 0.6717 0.6654 0.2425", "N": "0.9986 0.0016 0.1930; 0.1660 0.2440 0.1925; 0.9993 0.1660 0.4423; 0.1628 0.4204 0.4462; 0.9992 0.0035 0.6952; 0.1566 0.2536 0.6904; 0.0009 0.1693 0.9437; 0.1677 0.4180 0.9452; 0.9914 0.5095 0.1858; 0.1540 0.7548 0.1920; 0.0011 0.6651 0.4497; 0.1435 0.9079 0.4410; 0.9973 0.4985 0.7021; 0.1525 0.7539 0.6956; 0.0032 0.6580 0.9370; 0.1600 0.9164 0.9411; 0.3323 0.0015 0.2045; 0.5016 0.2471 0.1778; 0.3374 0.1856 0.4420; 0.5077 0.4155 0.4476; 0.3356 0.9836 0.6817; 0.5104 0.2469 0.7212; 0.3278 0.1712 0.9415; 0.4910 0.4226 0.9440; 0.3507 0.5031 0.2020; 0.5064 0.7527 0.1971; 0.3307 0.6700 0.4265; 0.5130 0.9113 0.4361; 0.3182 0.5011 0.6751; 0.5106 0.7466 0.6946; 0.3282 0.6706 0.9888; 0.4992 0.9130 0.9413; 0.6682 0.0038 0.1988; 0.8346 0.2485 0.1945; 0.6633 0.1694 0.4473; 0.8375 0.4151 0.4403; 0.6705 0.9954 0.6908; 0.8361 0.2483 0.6928; 0.6719 0.1664 0.9404; 0.8304 0.4123 0.9468; 0.6713 0.4911 0.1946; 0.8319 0.7526 0.2058; 0.6736 0.6621 0.4332; 0.8347 0.9182 0.4426; 0.6799 0.5056 0.6940; 0.8312 0.7523 0.6937; 0.6631 0.6576 0.9516; 0.8433 0.9155 0.9461"}}, "run_times": ["one phase's search with PET-MAD, and its r²SCAN+rVV10 relaxations in our DFT code, 6 runs (96 atoms): 129 to 691 s each on 8 vCPUs (AMD EPYC 9755, Intel Xeon).", "one route's r²SCAN+rVV10 relaxations and elastic bands in our DFT code, with starts and steps from PET-MAD (96 atoms): 1,576 s on 8 vCPUs (AMD EPYC 9755).", "r²SCAN+rVV10 single points in our DFT code, with a search for lower electronic states and Bader charges (96 atoms): 1,720 s on 8 vCPUs (AMD EPYC 9755).", "the phases, bands and saddle relaxed again in r²SCAN, in our DFT code, with steps from PET-MAD (96 atoms): 856 s on 8 vCPUs (AMD EPYC 9755).", "r²SCAN single points in our DFT code, with a search for lower electronic states (96 atoms): 1,921 s on 8 vCPUs (AMD EPYC 9755).", "the phases, bands and saddle relaxed again in PBEsol, in our DFT code, with steps from PET-MAD (96 atoms): 843 s on 8 vCPUs (AMD EPYC 9755).", "PBEsol single points in our DFT code, with a search for lower electronic states (96 atoms): 1,055 s on 8 vCPUs (AMD EPYC 9755).", "the phases, bands and saddle relaxed again in LDA, in our DFT code, with steps from PET-MAD (96 atoms): 799 s on 8 vCPUs (AMD EPYC 9755).", "LDA single points in our DFT code, with a search for lower electronic states (96 atoms): 711 s on 8 vCPUs (AMD EPYC 9755).", "HSE06 single points in our DFT code, with a search for lower electronic states (96 atoms): 159 s on one H100."]}